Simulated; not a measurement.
{"formula": "Na2TiF6", "space_group": "P321", "property": "surface energy and band edges", "of": {"face": "(1 0 -1 0)", "termination": "F, with F at 0.62 Å beneath it as cut"}, "method": {"name": "r²SCAN on a slab, with HSE06 for the band edges that are marked so", "program": "dft", "known_error": "In our tests on ten faces, ionisation energies were on average 0.4 eV off in HSE06 and 0.8 in r²SCAN, and up to 1.1 and 1.7 too low (MgO), and seven faces' affinities 0.3 and 0.4 eV off on average, and up to 0.9 and 1.2; the surface energy is untested."}, "notes": ["The band edges are the crystal's own, and leave out the face's states in the gap.", "The cut isn't flat, but goes round some atoms.", "The cut breaks 17.2 Na–F (2.29 to 2.32 Å) bonds per nm², for the two new faces together.", "The slab is bare and stoichiometric. A learned potential (PET-OMat) chose its cut and starting positions, from which r²SCAN relaxed it, with its middle held. A reconstruction may have been missed.", "The remaining notes are on the crystal's structure and ground state.", "The gap of a halide in r²SCAN is typically 25 to 35% too narrow, by our tests."], "structure": {"cell": {"a": 9.163, "c": 5.076}, "sites": [["Na", "3e", 0.3724, 0, 0], ["Na", "3f", 0.708, 0, 0.5], ["Ti", "1a", 0, 0, 0], ["Ti", "2d", "1/3", "2/3", 0.5001], ["F", "6g", 0.0837, 0.1933, 0.7898], ["F", "6g", 0.1407, 0.5904, 0.7108], ["F", "6g", 0.2252, 0.4728, 0.2897]], "relaxed_in": "r²SCAN", "starting_structure": "a calculated one from the Materials Project", "slab": {"atoms": 81, "thickness_A": 23.8, "surface_cell": {"a": 5.08, "b": 9.16, "gamma": 90.0}}}, "values": {"surface_energy_J_per_m2": 0.41, "ionisation_energy_eV": 9.91, "electron_affinity_eV": 4.38, "ionisation_energy_hse06_eV": 11.07, "electron_affinity_hse06_eV": 3.85, "gap_at_face_eV": 5.03, "filled_surface_states_above_valence_top_eV": 0.5, "tensile_surface_stress_averaged_over_directions_N_per_m": -0.3, "outer_atoms_move_out_from_slab_middle_A": {"F": -0.43}}, "ground_state": {"method": "r²SCAN", "program": "dft", "energy_above_hull_meV_per_atom": 0, "magnetic_order": "none"}, "run_times": {"this_property": ["The learned potential PET-OMat, first guess at the structure, which DFT may not use (27 atoms): 8 s on 4 vCPUs (Intel Xeon).", "The learned potential PET-OMat, screening and relaxations of candidate slabs, 5 runs: from 81 s (at most 128 atoms, 1 face) to 9.3 min (at most 200 atoms, 3 faces) on 16 vCPUs (AMD EPYC), summing to 24 min.", "r²SCAN single point, 14 runs: from 11 s (54 atoms, 12 k-points, cell with vacuum) to 10 min (135 atoms, 36 k-points, cell with vacuum) on 16 vCPUs, summing to 26 min.", "r²SCAN single point, 4 runs (27 atoms): from 20 s to 41 s (both of those: 48 k-points) on 4 vCPUs (Intel Xeon), summing to 1.8 min.", "r²SCAN relaxation in a fixed cell, 4 runs (8 k-points, cell with vacuum): from 30 s (81 atoms, 7 steps) to 71 s (54 atoms, 7 steps) on 16 vCPUs, summing to 3.6 min.", "r²SCAN single point with band energies, 2 runs (cell with vacuum): 42 s (81 atoms, 12 k-points, bands at 18 k-points) and 85 s (135 atoms, 8 k-points, bands at 22 k-points) on 16 vCPUs (AMD EPYC).", "r²SCAN single point with band energies, 2 runs (27 atoms, bands at 1 k-point): 12 s (16 k-points) and 20 s (36 k-points) on 4 vCPUs (Intel Xeon).", "HSE06 single point with band energies (27 atoms, 16 k-points, bands at 2 k-points): 22 s on 16 vCPUs (AMD EPYC).", "HSE06 single point, 2 runs (cell with vacuum): 83 s (54 atoms, 6 k-points) and 2.0 min (81 atoms, 3 k-points) on 16 vCPUs (Intel Xeon).", "Together these used 16 vCPU-hours.", "These runs were for 5 cuts of its faces together."]}}